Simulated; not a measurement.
{"formula": "C16H16BrNO5", "space_group": "P2_1", "property": "effective masses", "method": {"name": "r²SCAN+rVV10 without spin–orbit coupling or phonons, as the bare bands' conductivity masses, averaged over each edge's carriers at 300 K", "program": "The DFT code and BoltzTraP2 26.3.1"}, "notes": ["A carrier's mass is the harmonic mean over directions.", "The distance to the next band is the least at one k-point, among the states within 0.1 eV of the edge.", "A density-of-states mass gives the effective density of states at 300 K, and can lie under the conductivity mass where a band isn't parabolic.", "Values are capped at 50 mₑ. A heavier mass is only rough, and the interpolation's noise can make it far too light.", "Coordinates of k are in the reciprocal axes of the conventional cell.", "The remaining notes are on the crystal's structure and ground state.", "In a crystal of molecules, the gap in r²SCAN+rVV10 was typically 35 to 45% narrower than by G₀W₀ in our tests."], "structure": {"cell": {"a": 7.706, "b": 7.866, "c": 12.375, "beta": 100.45}, "sites": [["C", "2a", 0.0321, 0, 0.1271], ["C", "2a", 0.0503, 0.0818, 0.2276], ["C", "2a", 0.1305, 0.5166, 0.216], ["C", "2a", 0.1771, 0.9507, 0.0829], ["C", "2a", 0.2191, 0.1141, 0.2855], ["C", "2a", 0.2562, 0.6482, 0.507], ["C", "2a", 0.2597, 0.6334, 0.3835], ["C", "2a", 0.2669, 0.0415, 0.6693], ["C", "2a", 0.3051, 0.8753, 0.6302], ["C", "2a", 0.3445, 0.9841, 0.1423], ["C", "2a", 0.3415, 0.0502, 0.79], ["C", "2a", 0.3681, 0.065, 0.2442], ["C", "2a", 0.3895, 0.7772, 0.7128], ["C", "2a", 0.4063, 0.8677, 0.8207], ["C", "2a", 0.4248, 0.5685, 0.5705], ["C", "2a", 0.446, 0.5995, 0.6947], ["H", "2a", 0.0285, 0.4241, 0.1863], ["H", "2a", 0.0638, 0.619, 0.7382], ["H", "2a", 0.0986, 0.6415, 0.1796], ["H", "2a", -0.0026, 0.6066, 0.4879], ["H", "2a", 0.1599, 0.8845, 0.0049], ["H", "2a", 0.1176, 0.3878, 0.612], ["H", "2a", 0.2566, 0.4738, 0.1985], ["H", "2a", 0.2312, 0.1776, 0.3643], ["H", "2a", 0.2438, 0.0967, 0.8367], ["H", "2a", 0.3248, 0.8045, 0.8729], ["H", "2a", 0.3594, 0.5111, 0.7286], ["H", "2a", 0.4247, 0.4322, 0.5538], ["H", "2a", 0.4592, 0.9437, 0.1095], ["H", "2a", 0.4502, 0.1418, 0.8026], ["H", "2a", 0.4588, 0.3638, 0.1327], ["H", "2a", 0.4659, 0.1243, 0.4623], ["O", "2a", 0.1102, 0.5755, 0.5391], ["O", "2a", 0.1387, 0.526, 0.3329], ["O", "2a", 0.151, 0.2987, 0.6676], ["O", "2a", 0.2541, 0.8306, 0.5237], ["O", "2a", 0.3656, 0.708, 0.3403], ["N", "2a", 0.1815, 0.1555, 0.6072], ["Br", "2a", 0.1982, 0.4496, 0.9518]], "relaxed_in": "r²SCAN+rVV10", "starting_structure": "a measured one from the Crystallography Open Database"}, "values": {"electron_mass_mₑ": 18, "electron_masses_by_direction_mₑ": {"along b": 13, "at 6° from the normal to the bc plane": 14, "at 6° from c": "over 50"}, "electron_density_of_states_mass_mₑ": 8.5, "effective_density_of_conduction_states_at_300_K_per_cm3": 6.2e+20, "conduction_bottom_at": "zone-boundary point k = (0, 0, 0.5)", "distance_to_the_next_conduction_band_eV": 0.0, "hole_mass_mₑ": 4.1, "hole_masses_by_direction_mₑ": {"along b": 1.4, "along a": "over 50", "normal to the ab plane": "over 50"}, "hole_density_of_states_mass_mₑ": 12, "effective_density_of_valence_states_at_300_K_per_cm3": 1e+21, "valence_top_at": "zone-boundary point k = (0, 0.5, 0.5)", "distance_to_the_next_valence_band_eV": 0.0}, "ground_state": {"method": "r²SCAN+rVV10", "program": "dft", "energy_above_hull_meV_per_atom": 293, "magnetic_order": "none"}, "notes_on_the_results": {"notes": ["Electrons, whose edge lies at the zone-boundary point k = (0, 0, 0.5): 12.7 mₑ along b, 13.8 at 6° from the normal to the bc plane and 61 at 6° from c, with a harmonic mean of 17.9. Their density-of-states mass, with all bands and valleys, is 8.45 mₑ. At the edge's own wavevector, the next band lies 0.11 eV higher. Among the states within 0.1 eV of the edge, that vertical distance falls to zero.", "Holes, whose edge lies at the zone-boundary point k = (0, 0.5, 0.5): 1.37 mₑ along b, 540 along a and 2200 normal to the ab plane, with a harmonic mean of 4.09. Their density-of-states mass, with all bands and valleys, is 11.8 mₑ. Two bands meet at the edge, to within 5 meV.", "The remaining notes are on the crystal's structure and ground state.", "Its volume ends 6% smaller than in the measured structure from which it began. The calculation leaves out thermal and zero-point expansion."], "on_the_method": {"known_error": "We have no test on crystals of molecules or on bands as narrow as its electrons' and holes', whose masses depend strongly on the functional, and whose real carriers often hop as small polarons."}}, "run_times": {"this_property": ["r²SCAN+rVV10 single point with band energies, 6 runs (78 atoms, 12 k-points): from 7 s (bands at 1 k-point) to 3.5 min (bands at 320 k-points) on 16 vCPUs (AMD EPYC), summing to 10 min.", "BoltzTraP2, band interpolation and Boltzmann transport (78 atoms, 6 bands, 437 irreducible k-points): 4 s on 4 vCPUs (AMD EPYC).", "Together these used 2.8 vCPU-hours."]}}